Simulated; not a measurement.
{"formula": "GdTeCl", "space_group": "P4/nmm", "property": "effective masses", "method": {"name": "r²SCAN+rVV10 without spin–orbit coupling or phonons, as the bare bands' conductivity masses, averaged over each edge's carriers at 300 K", "program": "The DFT code and BoltzTraP2 26.3.1", "known_error": "We have no test on magnets, whose masses depend strongly on the functional."}, "notes": ["A carrier's mass is the harmonic mean over directions.", "The distance to the next band is the least at one k-point, among the states within 0.1 eV of the edge.", "Spin–orbit coupling on its heavy atoms can change the masses markedly.", "The moments are held in their order, which a real crystal may have lost at 300 K. Another order, even of nearly the same energy, can halve or double a heavy mass.", "The remaining notes are on the crystal's structure and ground state.", "With spin–orbit coupling a gap in r²SCAN+rVV10 is usually too narrow, so it needn't be nearer the real one than the gap without.", "r²SCAN+rVV10 can choose the wrong magnetic order, or give one to a crystal that really has none."], "caution": "The crystal's structure or ground state is in some doubt; see the notes after the results.", "values": {"electron_mass_mₑ": 0.47, "electron_masses_by_direction_mₑ": {"in the ab plane": 0.37, "along c": 0.93}, "electron_density_of_states_mass_mₑ": 0.49, "effective_density_of_conduction_states_at_300_K_per_cm3": 8.7e+18, "distance_to_the_next_conduction_band_of_its_spin_eV": 0.47, "hole_mass_mₑ": 0.51, "hole_masses_by_direction_mₑ": {"in the ab plane": 0.36, "along c": 2.8}, "hole_density_of_states_mass_mₑ": 1.2, "effective_density_of_valence_states_at_300_K_per_cm3": 3.3e+19, "distance_to_the_next_valence_band_of_its_spin_eV": 0.0}, "structure": {"origin_choice": 2, "cell": {"a": 4.376, "c": 8.044}, "sites": [["Gd", "2c", 0.25, 0.25, 0.2386], ["Te", "2c", 0.25, 0.25, 0.635], ["Cl", "2a", 0.75, 0.25, 0]], "relaxed_in": "r²SCAN+rVV10", "starting_structure": "a calculated one from the Alexandria database"}, "ground_state": {"method": "r²SCAN+rVV10", "program": "dft", "energy_above_hull_meV_per_atom": 0, "magnetic_order": "antiferromagnetic"}, "notes_on_the_results": {"notes": ["Two bands of one spin meet at the valence top, to within 5 meV.", "The magnetic cell is twice as large as the crystal's primitive cell. That folds the bands, so the next band can be the same one, brought from another wavevector.", "The remaining notes are on the crystal's structure and ground state.", "At its size, the gap in r²SCAN+rVV10 is typically 20 to 40% too narrow, by our tests, and can be under half the real one."]}, "run_times": {"this_property": ["r²SCAN+rVV10 single point with band energies, 6 runs (12 atoms, 144 k-points, spin-polarised): from 26 s (bands at 52 k-points) to 69 s (bands at 320 k-points) on 16 vCPUs (Intel Xeon), summing to 4.5 min.", "BoltzTraP2, band interpolation and Boltzmann transport (12 atoms, 10 bands, 770 irreducible k-points): 24 s on 4 vCPUs (Intel Xeon).", "Together these used 73 vCPU-minutes."]}}